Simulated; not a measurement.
{"formula": "AgFeBrCl3", "space_group": "P1", "property": "magnetic ground state among collinear orders", "method": {"name": "r²SCAN+U+rVV10 (U = 2.5 eV on Fe)", "program": "dft", "known_error": "On oxides and halides with a U in our tests, it told rightly whether a magnet has a net moment or is an antiferromagnet in 158 of 184, missed measured ordered moments by 0.3 μB on average, and gave an order to 10 of 11 that really have none. Its competing phases and elements may have used any of our builds. Put on one zero, their energies agreed within 0.13 meV per atom in nine of ten, but about one magnetic run in fifty ended in another state."}, "notes": ["The moments are spins alone, and a site's is that within a sphere whose radius is about 0.4 of its atom's shortest bond.", "A label such as Cl1 counts that element's sites, in the structure's order.", "In our tests on five chlorides and bromides, the gap in r²SCAN with a U was up to 1.5 eV too narrow."], "caution": "Some of these results are doubtful; see the notes after them.", "values": {"magnetic_order": "antiferromagnetic", "kind_of_order_is_decided_in_this_method": true, "net_moment_μB_per_formula_unit": 0.0, "site_moments_μB": {"Fe": [3.86, -3.86], "Br": [0.13, -0.13], "Cl1": [0.14, -0.14], "Cl2": [0.14, -0.14], "Cl3": [0.14, -0.14]}, "list_of_orders": [{"order": "the ground state's order (spins opposed in half of the Fe–Fe pairs at 5.57 Å, none at 6.54 Å, all at 6.65 Å and none at 6.67 Å)", "energy_meV_per_magnetic_atom": -5.1}, {"order": "spins opposed in half of the Fe–Fe pairs at 5.57 Å, none at 6.54 Å, none at 6.65 Å and all at 6.67 Å", "energy_meV_per_magnetic_atom": -4.8}, {"order": "spins opposed in none of the Fe–Fe pairs at 5.57 Å, all at 6.54 Å, all at 6.65 Å and all at 6.67 Å", "energy_meV_per_magnetic_atom": -4.8}, {"order": "spins opposed in half of the Fe–Fe pairs at 5.57 Å, all at 6.54 Å, all at 6.65 Å and none at 6.67 Å", "energy_meV_per_magnetic_atom": -4.8}, {"order": "spins opposed in all of the Fe–Fe pairs at 5.57 Å, all at 6.54 Å, none at 6.65 Å and none at 6.67 Å", "energy_meV_per_magnetic_atom": -4.1}, {"order": "parallel spins", "energy_meV_per_magnetic_atom": 0}]}, "structure": {"cell": {"a": 5.576, "b": 5.566, "c": 6.545, "alpha": 113.77, "beta": 113.99, "gamma": 92.06}, "sites": [["Ag", "1a", 0, 0, 0], ["Fe", "1a", 0.7529, 0.2416, 0.5026], ["Br", "1a", 0.1546, 0.5872, 0.7472], ["Cl", "1a", 0.4348, 0.3815, 0.272], ["Cl", "1a", 0.6137, 0.1479, 0.7411], ["Cl", "1a", 0.8494, 0.8779, 0.2747]], "relaxed_in": "r²SCAN+U+rVV10 (U = 2.5 eV on Fe)", "starting_structure": "a calculated one from the Open Quantum Materials Database"}, "ground_state": {"method": "r²SCAN+U+rVV10", "program": "dft", "energy_above_hull_meV_per_atom": 59}, "notes_on_the_results": {"notes": ["By their coarse meshes of k-points, the list's energies can be several meV off.", "Spins are opposed in half of the Fe–Fe pairs at 5.57 Å and in none at 6.54 Å. The spins form alternating (100) layers, 4.9 Å apart.", "This is the lowest state found from nine collinear starts. The list's distances and energies, per Fe, are from rougher runs with fewer k-points, on the structure relaxed from parallel spins. With the full k-points, and relaxed only where that promised a gain, this state lies 5.1 meV per Fe below parallel spins. Relaxing this order promised next to no gain, so its structure is the one to which the parallel start relaxed. The list leaves out further states, from −4.3 up."]}}